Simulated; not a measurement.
{"formula": "Cr2Ru3Ir3", "space_group": "Pm", "property": "magnetic ground state among collinear orders", "method": {"name": "r²SCAN", "program": "dft", "known_error": "On metals of V to Ni other than oxides and halides in our tests, it told rightly whether a magnet has a net moment or is an antiferromagnet in 82 of 96, made strong magnets' net moments 14% too large on average, and gave moments to 13 of 22 that have no magnetic order. Its competing phases and elements may have used any of our builds. Put on one zero, their energies agreed within 0.13 meV per atom in nine of ten, but about one magnetic run in fifty ended in another state."}, "notes": ["The moments are spins alone, and a site's is that within a sphere whose radius is about 0.4 of its atom's shortest bond.", "A label such as Cr1 counts that element's sites, in the structure's order.", "The values with spin–orbit coupling rest on a further run, with no atom moved and the spins started along c. All the others leave it out.", "The polarisation is averaged over about 0.1 eV.", "Moments that are too large can reverse the polarisation's sign, as they do in iron.", "r²SCAN puts the magnetic metals Cr, Fe and Co too low in energy beside many of their compounds, so one that has been made can seem unstable, most of all where that element is among its competing phases.", "In our tests r²SCAN made most magnetic metals' net moments too large, a few by over half. A weak moment can be several times too large, and even a large one may not be real.", "The magnetic orders were compared without spin–orbit coupling, which is strong on Ru, and can change which is lowest."], "caution": "Some of these results are doubtful; see the notes after them.", "structure": {"cell": {"a": 5.412, "b": 4.295, "c": 5.41, "beta": 120.13}, "sites": [["Cr", "1a", 0, 0, 0], ["Cr", "1b", 0.3333, 0.5, 0.6655], ["Ru", "1a", 0.0015, 0, 0.5026], ["Ru", "1a", 0.4972, 0, 0.9965], ["Ru", "1b", 0.8355, 0.5, 0.6675], ["Ir", "1a", 0.4995, 0, 0.5017], ["Ir", "1b", 0.3303, 0.5, 0.1619], ["Ir", "1b", 0.8331, 0.5, 0.1633]], "relaxed_in": "r²SCAN", "starting_structure": "a calculated one from the Open Quantum Materials Database"}, "values": {"magnetic_order": "ferrimagnetic", "kind_of_order_is_decided_in_this_method": true, "net_moment_μB_per_formula_unit": 1.57, "magnetisation_T": 0.17, "site_moments_μB": {"Cr1": 2.34, "Cr2": 2.31, "Ru1": -0.71, "Ru2": -0.77, "Ru3": -0.75, "Ir1": -0.34, "Ir2": -0.36, "Ir3": -0.33}, "spin_polarisation_at_fermi_level_percent": 8, "with_spin_orbit": {"sizes_of_spin_moments_μB": {"Cr": 2.31, "Ru": 0.72, "Ir": 0.33}, "net_spin_moment_μB_per_formula_unit": 1.63}, "without_it_on_the_same_k_points": {"sizes_of_spin_moments_μB": {"Cr": 2.32, "Ru": 0.73, "Ir": 0.34}, "net_spin_moment_μB_per_formula_unit": 1.63}, "list_of_orders": [{"order": "parallel spins on Cr1 and Cr2 with Ru1, Ru2 and Ru3 opposed", "energy_meV_per_magnetic_atom": 0}, {"order": "spins opposed in half of the Cr1–Cr2 pairs at 3.79 Å and none of the Cr1–Cr1 pairs at 5.41 Å", "energy_meV_per_magnetic_atom": 64}, {"order": "spins opposed in 1/3 of the Cr1–Cr2 pairs at 3.79 Å and 2/3 of the Cr1–Cr1 pairs at 5.41 Å (1.7 μB on Cr)", "energy_meV_per_magnetic_atom": 91}, {"order": "spins opposed in all of the Cr1–Cr2 pairs at 3.79 Å and none of the Cr1–Cr1 pairs at 5.41 Å (1.6 μB on Cr)", "energy_meV_per_magnetic_atom": 122}]}, "ground_state": {"method": "r²SCAN", "program": "dft", "energy_above_hull_meV_per_atom": 17}, "notes_on_the_results": {"notes": ["By their coarse meshes of k-points, the list's energies can be several meV off.", "This is the lowest state found from 14 collinear starts. The list's distances and energies, per Cr, are from rougher runs with fewer k-points, on the structure relaxed from parallel spins. With the two compared states relaxed and with the full k-points, the best other state whose large spins aren't parallel lies 48 meV per Cr higher. The list leaves out further states, from +111 up."]}}